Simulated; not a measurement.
{"formula": "La2NbO5", "space_group": "I4/m", "property": "surface energy and band edges", "of": {"face": "(3 2 1)", "termination": "O, with O at 0.33 Å and LaNbO at 0.49 Å beneath it as cut"}, "method": {"name": "r²SCAN on a slab, with HSE06 for the band edges that are marked so", "program": "dft", "known_error": "In our tests on ten faces, ionisation energies were on average 0.4 eV off in HSE06 and 0.8 in r²SCAN, and up to 1.1 and 1.7 too low (MgO), and seven faces' affinities 0.3 and 0.4 eV off on average, and up to 0.9 and 1.2; the surface energy is untested."}, "notes": ["The band edges are the crystal's own, and leave out the face's states in the gap.", "The cut parts a slightly buckled plane of atoms, and a face that ends in the whole plane can have very different values.", "The cut breaks 13.0 La–O (2.42 to 2.62 Å), 3.7 Nb–O (1.93 Å) and 0.9 Nb–Nb (2.78 Å) bonds per nm², for the two new faces together.", "The slab is bare and stoichiometric. A learned potential (PET-OMat) chose its cut and starting positions, from which r²SCAN relaxed it, with its middle held. A reconstruction may have been missed.", "The remaining notes are on the crystal's structure and ground state.", "The gap in r²SCAN is typically 20 to 30% too narrow, by our tests."], "caution": "Some of these results are doubtful; see the notes after them.", "values": {"surface_energy_J_per_m2": 0.74, "ionisation_energy_eV": 5.72, "electron_affinity_eV": 3.73, "ionisation_energy_hse06_eV": 6.17, "electron_affinity_hse06_eV": 3.68, "filled_surface_states_above_valence_top_eV": 2.09, "tensile_surface_stress_averaged_over_directions_N_per_m": 1.0, "outer_atoms_move_out_from_slab_middle_A": {"O": -0.27}}, "structure": {"cell": {"a": 8.995, "c": 6.176}, "sites": [["La", "8h", 0.1122, 0.3255, 0], ["Nb", "4e", 0, 0, 0.2749], ["O", "4d", 0, 0.5, 0.25], ["O", "16i", 0.0935, 0.8096, 0.227]], "relaxed_in": "r²SCAN", "starting_structure": "a calculated one from the Open Quantum Materials Database", "slab": {"atoms": 128, "thickness_A": 18.5, "surface_cell": {"a": 7.07, "b": 15.28, "gamma": 88.8}}}, "ground_state": {"method": "r²SCAN", "program": "dft", "energy_above_hull_meV_per_atom": 96, "magnetic_order": "none"}, "notes_on_the_results": {"notes": ["Relaxing forms new Nb–O bonds of 1.92 Å in place of severed ones.", "It moves O atoms by up to 2.0 Å, so the values are of a face that has rearranged, and may no longer end as it was cut.", "HSE06 was run on a mesh that is coarse for a slab with no gap, so its band edges are less sure.", "The surface stress isn't converged with thickness: a thinner slab gives 1.2 N/m."]}, "run_times": {"this_property": ["The learned potential PET-OMat, first guess at the structure, which DFT may not use (16 atoms): 8 s on 4 vCPUs (Intel Xeon).", "The learned potential PET-OMat, screening and relaxations of candidate slabs, 4 runs (at most 128 atoms): from 73 s (1 face) to 13 min (13 faces) on 16 vCPUs, summing to 20 min.", "r²SCAN relaxation in a fixed cell, 7 runs (cell with vacuum): from 26 s (48 atoms, 9 k-points, 8 steps) to 7.3 min (128 atoms, 18 k-points, 9 steps) on 16 vCPUs (AMD EPYC), summing to 17 min.", "r²SCAN single point, 10 runs: from 14 s (48 atoms, 9 k-points, cell with vacuum) to 5.8 min (128 atoms, 32 k-points, cell with vacuum) on 16 vCPUs (AMD EPYC), summing to 14 min.", "r²SCAN single point, 2 runs (16 atoms): 8 s (45 k-points) and 16 s (120 k-points) on 4 vCPUs (AMD EPYC).", "r²SCAN single point with band energies, 3 runs (cell with vacuum): from 63 s (64 atoms, 9 k-points, bands at 20 k-points) to 6.7 min (128 atoms, 32 k-points, bands at 17 k-points) on 16 vCPUs (AMD EPYC), summing to 9.6 min.", "r²SCAN single point with band energies (16 atoms, 45 k-points, bands at 1 k-point): 10 s on 4 vCPUs (AMD EPYC).", "HSE06 single point with band energies (16 atoms, 45 k-points, bands at 3 k-points): 16 s on 16 vCPUs (AMD EPYC).", "HSE06 single point, 3 runs (cell with vacuum): from 58 s (48 atoms, 4 k-points) to 8.8 min (80 atoms, 6 k-points) on 16 vCPUs (AMD EPYC), summing to 13 min.", "Together these used 20 vCPU-hours.", "These runs were for 3 cuts of its faces together."]}}